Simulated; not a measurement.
{"formula": "Cs3ScBi2", "space_group": "Ibam", "property": "relaxed structure and formation energy", "method": {"name": "r²SCAN+rVV10", "program": "our DFT code"}, "notes": ["A learned potential took the relaxation's first steps, and DFT finished it. No distortion of lower symmetry was looked for, except any that an order of spins or orbitals brings, so the crystal may be unstable against one.", "The values with spin–orbit coupling rest on a further run, with no atom moved. All the others leave it out. In our tests on six compounds, our DFT code and VASP differed by 0.01 eV per atom on average in the coupling's effect on the formation energy.", "The hull is built from a list of measured and predicted phases of these elements, in the same method. Most of those were relaxed by a learned potential and then loosely by DFT, which in a few left the potential's cell as it was.", "In our tests the cohesive energies of 22 transition metals missed by 0.4 eV per atom on average, and a compound carries its elements' errors in proportion.", "Without spin–orbit coupling, which lowers free atoms of Tl, Pb, Bi and Po, the cohesive energy is too high.", "A label such as Cs1 counts that element's sites, in the structure's order.", "The formation energy is relative to bcc Cs, hcp Sc (ferromagnetic in r²SCAN+rVV10, unlike the real metal; the moments lower that metal by about 40 meV per Sc atom) and rhombohedral Bi.", "Our list of phases has no other structure of this formula, so none was compared.", "Its two gaps alone don't show whether spin–orbit coupling has inverted the bands.", "Without spin–orbit coupling, the gap in r²SCAN+rVV10 of a compound of Pb, Bi or Po can be far wider than the real one, as it is in PbTe and Bi₂Te₃.", "With spin–orbit coupling a gap in r²SCAN+rVV10 is usually too narrow, unless the bands are inverted, so it needn't be nearer the real one than the gap without."], "structure": {"cell": {"a": 9.112, "b": 16.795, "c": 7.61}, "sites": [["Cs", "4a", 0, 0, 0.25], ["Cs", "8j", 0.2248, 0.321, 0], ["Sc", "4b", 0.5, 0, 0.25], ["Bi", "8j", 0.1791, 0.5932, 0]], "relaxed_in": "r²SCAN+rVV10", "before_relaxation": {"source": "a guess, made by putting other elements into another crystal's structure, and relaxing or resizing it with learned potentials", "space_group": "Ibam", "cell": {"a": 9.369, "b": 16.95, "c": 7.654}, "sites": [["Cs", "4a", 0, 0, 0.25], ["Cs", "8j", 0.2055, 0.3198, 0], ["Sc", "4b", 0.5, 0, 0.25], ["Bi", "8j", 0.1803, 0.5906, 0]]}}, "values": {"formation_energy_eV_per_atom": -0.679, "energy_above_hull_meV_per_atom": 0, "cohesive_energy_eV_per_atom": 2.62, "band_gap_eV": 0.71, "gap_is_direct": true, "least_direct_gap_eV": 0.71, "density_g_per_cm3": 4.91, "volume_Å3_per_atom": 48.53, "magnetic_order": "none", "formation_energy_with_spin_orbit_eV_per_atom": -0.665, "band_gap_with_spin_orbit_eV": 0.55, "least_direct_gap_with_spin_orbit_eV": 0.55, "dimensions_of_bonding": 3, "is_polar": false, "nearest_neighbours_Å": {"Sc–Bi": 2.96, "Cs–Cs": 3.81, "Cs–Bi": 3.82}, "neighbours": {"Cs1": "6 Cs (2 at 3.81 and 4 at 4.35 Å) and 4 Bi at 3.82 Å", "Cs2": "4 Bi (1 at 3.92, 1 at 3.95 and 2 at 4.09 Å), 2 Sc at 4.11 Å and 4 Cs (2 at 4.35 and 2 at 4.51 Å) [1 more Bi at 4.59 Å]", "Sc": "4 Bi at 2.96 Å, 2 Sc at 3.81 Å and 4 Cs at 4.11 Å", "Bi": "2 Sc at 2.96 Å (80° apart) and 6 Cs at 3.82 to 4.09 Å [1 more Cs at 4.59 Å]"}, "lowest_mixture_of_other_formulas": [{"formula": "Cs3Bi", "space_group": "Fm-3m", "share_of_atoms": 0.667, "formation_energy_eV_per_atom": -0.538, "structure_is_from": "the Materials Project"}, {"formula": "ScBi", "space_group": "P6_3/mmc", "share_of_atoms": 0.333, "formation_energy_eV_per_atom": -0.864, "structure_is_from": "our own calculations"}], "energy_above_that_mixture_meV_per_atom": -32}, "notes_on_the_results": {"notes": ["No moments survive from a start with parallel spins.", "The band gap is direct, at Γ."], "on_the_method": {"known_error": "On compounds with a large volume per atom in our tests, it missed measured formation enthalpies by 0.06 eV per atom and volumes by 1.7% on average. Its competing phases and elements may have used any of our builds. Put on one zero, their energies agreed within 0.13 meV per atom in nine of ten, but about one magnetic run in fifty ended in another state."}}, "run_times": {"relaxation_and_ground_state": ["The learned potential PET-MAD, first guess at the structure, which DFT may not use (12 atoms): 11 s on 4 vCPUs (Intel Xeon).", "Our DFT code, r²SCAN+rVV10 single point, 2 runs (12 atoms): 14 s (16 k-points, spin-polarised) and 22 s (24 k-points) on 4 vCPUs.", "Our DFT code, r²SCAN+rVV10 single point (12 atoms, 96 k-points): 10 s on 16 vCPUs (AMD EPYC).", "Our DFT code, r²SCAN+rVV10 relaxation, 2 runs (12 atoms): 10 s (75 k-points, 2 steps) and 13 s (32 k-points, 7 steps) on 16 vCPUs (AMD EPYC).", "Our DFT code, r²SCAN+rVV10 single point with band energies (12 atoms, 48 k-points, bands at 62 k-points): 12 s on 16 vCPUs (AMD EPYC).", "Our DFT code, r²SCAN+rVV10 single point with band energies (12 atoms, 48 k-points, bands at 4 k-points): 15 s on 4 vCPUs (AMD EPYC).", "Our DFT code, r²SCAN+rVV10+SOC single point with band energies, 2 runs (12 atoms, 24 k-points): 16 s (bands at 9 k-points) and 18 s (with a search for the band edges over many further k-points) on 16 vCPUs (AMD EPYC).", "Together these used 25 vCPU-minutes."]}}